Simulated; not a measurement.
{"formula": "CaYAgTe3", "space_group": "C2/m", "property": "Bader charges", "method": {"name": "r²SCAN+rVV10, with Bader's analysis of the density", "program": "our DFT code", "known_error": "In our tests on over 100 crystals, our DFT code's and VASP's mean charges of an element differed by 0.01 e in the median, and by about 0.3 e at most, in perchlorates, where our DFT code's match a calculation with all the electrons."}, "notes": ["Sites are numbered by element in the order of the structure's list, and are given only where an element's atoms differ by 0.05 e or more.", "A Bader charge is not an oxidation state: in a salt it's usually smaller, and in an alloy it also counts how the atoms share the space.", "Our own script averages the atoms' charges, and gives any maximum of the density on a bond between two like atoms of a non-metal or metalloid to those atoms.", "The values leave out spin–orbit coupling.", "The remaining notes are on the crystal's structure and ground state.", "r²SCAN+rVV10 puts Cu's and Ag's filled d levels too high, so such a compound's gap is typically 0.6 to 1.1 eV too narrow, and can close.", "With spin–orbit coupling a gap in r²SCAN+rVV10 is usually too narrow, so it needn't be nearer the real one than the gap without."], "values": {"mean_charges_e": {"Ag": 0.07, "Ca": 1.49, "Y": 1.85, "Te": -1.14}, "charges_of_unlike_sites_e": {"Te1": -1.11, "Te2": -0.81, "Te3": -1.32, "Te4": -1.14}, "mean_basin_volumes_Å3": {"Ag": 23.2, "Ca": 15.4, "Y": 16.3, "Te": 41.6}}, "structure": {"cell": {"a": 19.569, "b": 4.284, "c": 8.782, "beta": 102.45}, "sites": [["Ag", "4i", 0.0414, 0, 0.713], ["Ca", "4i", 0.3761, 0, 0.9317], ["Y", "4i", 0.3367, 0, 0.4111], ["Te", "2a", 0, 0, 0], ["Te", "2d", 0, 0.5, 0.5], ["Te", "4i", 0.1735, 0, 0.3463], ["Te", "4i", 0.1845, 0, 0.8455]], "relaxed_in": "r²SCAN+rVV10", "starting_structure": "a calculated one from the Open Quantum Materials Database"}, "ground_state": {"method": "r²SCAN+rVV10", "program": "our DFT code", "energy_above_hull_meV_per_atom": 44, "magnetic_order": "none"}, "run_times": {"this_property": ["Our DFT code, r²SCAN+rVV10 single point with Bader charges (12 atoms, 120 k-points): 19 s on 16 vCPUs (Intel Xeon)."]}}